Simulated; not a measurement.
{"formula": "Rh3Pt2B2", "space_group": "C2/m", "property": "relaxed structure and formation energy", "method": {"name": "r²SCAN", "program": "our DFT code", "known_error": "On alloys and other crystals with few anions or none in our tests, it missed measured formation enthalpies by 0.05 eV per atom and volumes by 1.5% on average. Its competing phases and elements may have used any of our builds. Put on one zero, their energies agreed within 0.13 meV per atom in nine of ten, but about one magnetic run in fifty ended in another state."}, "notes": ["A learned potential took the relaxation's first steps, and DFT finished it. No distortion of lower symmetry was looked for, except any that an order of spins or orbitals brings, so the crystal may be unstable against one.", "The values with spin–orbit coupling rest on a further run, with no atom moved and the spins started along c. All the others leave it out. In our tests on six compounds, our DFT code and VASP differed by 0.01 eV per atom on average in the coupling's effect on the formation energy.", "The hull is built from a list of measured and predicted phases of these elements, in the same method. Most of those were relaxed by a learned potential and then loosely by DFT, which in a few left the potential's cell as it was.", "In our tests the cohesive energies of 22 transition metals missed by 0.4 eV per atom on average, and a compound carries its elements' errors in proportion.", "The states at the Fermi level are averaged over about 0.1 eV.", "A label such as Rh1 counts that element's sites, in the structure's order.", "The formation energy is relative to fcc Rh, fcc Pt and α-rhombohedral B.", "Our list of phases has no other structure of this formula, so none was compared."], "caution": "Some of these results are doubtful; see the notes after them.", "structure": {"cell": {"a": 9.04, "b": 2.822, "c": 7.193, "beta": 110.36}, "sites": [["Rh", "2a", 0, 0, 0], ["Rh", "4i", 0.1089, 0, 0.4123], ["Pt", "4i", 0.3261, 0, 0.2094], ["B", "4i", 0.3484, 0, 0.7753]], "relaxed_in": "r²SCAN", "before_relaxation": {"source": "a calculated one from the Alexandria database", "space_group": "C2/m", "cell": {"a": 9.136, "b": 2.844, "c": 7.237, "beta": 110.28}, "sites": [["Rh", "2a", 0, 0, 0], ["Rh", "4i", 0.1099, 0, 0.4125], ["Pt", "4i", 0.3266, 0, 0.2085], ["B", "4i", 0.3478, 0, 0.7756]]}}, "values": {"formation_energy_eV_per_atom": -0.223, "energy_above_hull_meV_per_atom": 98, "cohesive_energy_eV_per_atom": 5.95, "band_gap_eV": 0.0, "states_at_fermi_level_per_eV_per_atom": 0.85, "unenhanced_sommerfeld_coefficient_mJ_per_K2_per_mol_of_atoms": 2.01, "density_g_per_cm3": 13.91, "volume_Å3_per_atom": 12.29, "magnetic_order": "ferromagnetic", "kind_of_order_is_decided_in_this_method": false, "net_moment_μB_per_formula_unit": 0.47, "formation_energy_with_spin_orbit_eV_per_atom": -0.211, "band_gap_with_spin_orbit_eV": 0.0, "dimensions_of_bonding": 3, "is_polar": false, "nearest_neighbours_Å": {"Rh–B": 2.08, "Pt–B": 2.15}, "neighbours": {"Rh1": "4 B at 2.22 Å, 4 Rh (2 at 2.78 and 2 at 2.82 Å) and 6 Pt (2 at 2.81 and 4 at 2.89 Å)", "Rh2": "2 B at 2.08 Å (85° apart), 6 Rh at 2.68 to 2.82 Å and 5 Pt (1 at 2.82, 2 at 2.84 and 2 at 2.94 Å) [1 more B at 2.75 Å]", "Pt": "2 B at 2.15 Å (82° apart), 8 Rh at 2.81 to 2.94 Å and 2 Pt at 2.82 Å", "B": "4 Rh (2 at 2.08 and 2 at 2.22 Å) and 2 Pt at 2.15 Å [BRh₄Pt₂ trigonal prism]"}, "lowest_mixture_of_other_formulas": [{"formula": "RhPtB", "space_group": "Pnma", "share_of_atoms": 0.857, "formation_energy_eV_per_atom": -0.374, "structure_is_from": "our own calculations"}, {"formula": "Rh", "share_of_atoms": 0.143}], "energy_above_that_mixture_meV_per_atom": 98}, "notes_on_the_results": {"notes": ["The magnetic order is undecided, since the lowest states are too close to rank with confidence. DFT often gives a metal weak moments that the real one lacks, so this one's may not be real.", "Its states at the Fermi level have no value with spin–orbit coupling, since the ground state and the further runs with it and without it don't all have the same net moment, which may or may not be the coupling's doing.", "The moments vanish in a run with spin–orbit coupling, so the magnetic order that is given may exist only without it."]}, "run_times": {"relaxation_and_ground_state": ["The learned potential PET-MAD, first guess at the structure, which DFT may not use (7 atoms): 10 s on 4 vCPUs (AMD EPYC).", "Our DFT code, r²SCAN single point, 5 runs (7 atoms): from 8 s (120 k-points, spin-polarised) to 22 s (400 k-points, spin-polarised, light settings) on 4 vCPUs (AMD EPYC), summing to 75 s.", "Our DFT code, r²SCAN single point, 14 runs: from 8 s (7 atoms, 512 k-points, spin-polarised, light settings) to 50 s (14 atoms, 256 k-points, spin-polarised, light settings) on 16 vCPUs, summing to 5.9 min.", "Our DFT code, r²SCAN relaxation, 3 runs (7 atoms): from 16 s (1,152 k-points, 5 steps) to 51 s (1,152 k-points, spin-polarised, 5 steps) on 16 vCPUs, summing to 87 s.", "Our DFT code, r²SCAN single point with band energies (7 atoms, 1,152 k-points, bands at 697 k-points, spin-polarised): 28 s on 16 vCPUs (AMD EPYC).", "Our DFT code, r²SCAN single point with density of states (7 atoms, 225 k-points, 1,800-point k-mesh for the density of states, spin-polarised): 20 s on 16 vCPUs (Intel Xeon).", "Our DFT code, r²SCAN+SOC single point with density of states, 2 runs (7 atoms, 225 k-points, 1,800-point k-mesh for the density of states): 41 to 56 s each on 16 vCPUs.", "Our DFT code, r²SCAN+SOC single point with density of states (7 atoms, 225 k-points, 1,800-point k-mesh for the density of states): 5.0 min on 16 vCPUs (AMD EPYC).", "Together these used 4.0 vCPU-hours."]}}